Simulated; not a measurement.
{"formula": "CdIn2Po4", "space_group": "I-4", "property": "electric field gradients and quadrupole couplings", "method": {"name": "r²SCAN+rVV10", "program": "dft", "known_error": "In our tests on 74 crystals, 83 quadrupole couplings of various elements lay typically 10% from the measured ones, and within 25% four times in five, though small ones can be far off."}, "notes": ["The gradients are for atoms at rest. Vzz is the tensor's principal value of largest size. A coupling is the size of eQVzz/h, for the isotope's tabulated quadrupole moment Q (Stone, IAEA, INDC(NDS)-0833, 2021). A site's number counts its element's sites in the structure's order.", "Spin–orbit coupling is left out, which can move the gradients at and beside In and Po. In our tests it moved some heavy elements' by next to nothing, and Bi's in Bi₂Se₃ by over half.", "We haven't compared a gradient at Po with measurement, so the known error doesn't cover it.", "The remaining notes are on the crystal's structure and ground state.", "Nearly all the compounds of Po from which the hull is built are copies of like elements' compounds, so a missing competing phase is likelier than usual.", "Without spin–orbit coupling, the gap in r²SCAN+rVV10 of a compound of Pb, Bi or Po can be far wider than the real one, as it is in PbTe and Bi₂Te₃.", "With spin–orbit coupling a gap in r²SCAN+rVV10 is usually too narrow, so it needn't be nearer the real one than the gap without."], "structure": {"cell": {"a": 6.429, "c": 12.808}, "sites": [["Cd", "2a", 0, 0, 0], ["In", "2b", 0, 0, 0.5], ["In", "2c", 0, 0.5, 0.25], ["Po", "8g", 0.2181, 0.279, 0.6399]], "relaxed_in": "r²SCAN+rVV10", "starting_structure": "a guess, made by putting other elements into another crystal's structure, with its cell estimated from like compounds, by learned potentials and a fit to DFT's volumes"}, "values": {"sites": {"Cd": {"Vzz_1e21_V_per_m2": -1.03, "asymmetry": 0.0}, "In1": {"Vzz_1e21_V_per_m2": -1.5, "asymmetry": 0.0, "Vzz_axis": "along c", "isotope": "115In", "quadrupole_coupling_size_MHz": 27.9, "highest_NQR_line_MHz": 4.66}, "In2": {"Vzz_1e21_V_per_m2": 2.97, "asymmetry": 0.0, "Vzz_axis": "along c", "isotope": "115In", "quadrupole_coupling_size_MHz": 55.5, "highest_NQR_line_MHz": 9.25}, "Po": {"Vzz_1e21_V_per_m2": -44.2, "asymmetry": 0.56}}}, "ground_state": {"method": "r²SCAN+rVV10", "program": "dft", "energy_above_hull_meV_per_atom": 0, "magnetic_order": "none"}, "notes_on_the_results": {"notes": ["By Löwdin's projections, In1's p orbital along the axis of Vzz holds 0.59 electrons, and the two across it 0.60 each on average; In2's p orbital along the axis of Vzz holds 0.58 electrons, and the two across it 0.59 each on average. These counts move charge from anions to cations, so they compare only between sites with like neighbours, and to about 0.03 electron. In our tests an imbalance of under 0.2 electron followed the gradient poorly."]}, "run_times": {"this_property": ["r²SCAN+rVV10 single point with electric field gradients (7 atoms, 128 k-points): 54 s on 4 vCPUs (Intel Xeon).", "r²SCAN+rVV10 single point (7 atoms, 128 k-points): 67 s on 4 vCPUs (Intel Xeon).", "Together these used 8.1 vCPU-minutes."]}}